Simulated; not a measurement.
{"formula": "La4Mg3Ni", "space_group": "P4/mmm", "property": "orbital make-up of the electronic states", "method": {"name": "r²SCAN, with Löwdin's projections of the states", "program": "our DFT code", "known_error": "In our tests on 61 crystals, our DFT code and VASP agreed within 0.05 eV on a centre and 1 point on a share nine times in ten, but another choice of orbitals often changes a share by 10 to 60% of itself, and typically moves a centre by 0.1 eV, or by 0.3 for an early metal's d and 0.7 for a metal's p."}, "notes": ["Our DFT code projects the states on free atoms' orbitals, made orthogonal by Löwdin's method, and our own script averages over energy, so counts and shares are approximate.", "A shell's centre is the mean energy of the middle 80% of its filled states, over all its element's atoms, and its marks are the means around their 10% and 90% points. Its count includes its share of the bonds, so a formally empty shell has one too.", "Energies are from the Fermi level, and states are counted down to −12 eV, or −17 for La 5d. A shell may have gaps between its marks, so its centre is a mean and needn't be a level. Weight in a distant band can pull a mark far out, and the centre too.", "Densities of states are of both spins, and are converged to about 5%, except beside narrow peaks and in dips. Those at the Fermi level are averaged over about 0.1 eV, so beside a steep edge they take in its tail.", "The rest of the states lies in shells that aren't named, such as most elements' outer s, or in no orbital, as between the atoms. Most metals' empty p shells aren't projected on, so their neighbours' counts and shares take in part of that weight.", "The d shell of La is wide enough to take in part of the neighbours' states, so its weight in the filled states and at the Fermi level can be too high.", "The f shell of La is empty in the free atom, so its count is mixed in from other states, and its weight in the filled states and at the Fermi level depends much on the projection."], "caution": "The crystal's structure or ground state is in some doubt; see the notes after the results.", "structure": {"cell": {"a": 3.767, "c": 16.3}, "sites": [["La", "2g", 0, 0, 0.1311], ["La", "2g", 0, 0, 0.4021], ["Mg", "1c", 0.5, 0.5, 0], ["Mg", "2h", 0.5, 0.5, 0.263], ["Ni", "1d", 0.5, 0.5, 0.5]], "relaxed_in": "r²SCAN", "starting_structure": "a calculated one from the Alexandria database"}, "values": {"filled_shells": {"La 5d": {"electrons_per_atom": 2.6, "centre_eV": -1.35, "lower_mark_eV": -3.0, "upper_mark_eV": -0.2}, "La 4f": {"electrons_per_atom": 0.1, "centre_eV": -0.91, "lower_mark_eV": -2.2, "upper_mark_eV": -0.1}, "Ni 3d": {"electrons_per_atom": 8.8, "centre_eV": -1.63, "lower_mark_eV": -2.0, "upper_mark_eV": -1.0}}, "states_at_the_fermi_level_per_eV_per_atom": 0.77, "mean_states_per_eV_per_atom_in_ranges_from_the_fermi_level": {"−1.5 to 0 eV": 0.91, "−0.3 to 0 eV": 0.99, "0 to 0.3 eV": 0.88, "0 to 1.5 eV": 1.06}, "shares_at_the_fermi_level_percent": {"La 5d": 67, "Ni 3d": 8, "La 4f": 6, "the rest": 19}, "states_at_the_fermi_level_per_eV_per_atom_of_its_element": {"La 5d": 1.04, "La 4f": 0.1, "Ni 3d": 0.48}}, "ground_state": {"method": "r²SCAN", "program": "our DFT code", "energy_above_hull_meV_per_atom": 54, "magnetic_order": "antiferromagnetic", "kind_of_order_is_decided_in_this_method": false}, "notes_on_the_results": {"notes": ["Within 1.5 eV of the Fermi level the density of states, per eV and atom and averaged over about 0.1 eV, is highest (1.69) at the lower end of that range. Within 1.5 eV of the Fermi level it is lowest (0.51) at −1.30 eV.", "The remaining notes are on the crystal's structure and ground state.", "The magnetic order is undecided, since the lowest states are too close to rank with confidence. DFT often gives a metal weak moments that the real one lacks, so this one's may not be real."]}, "run_times": {"this_property": ["Our DFT code, r²SCAN single point with density of states (16 atoms, 300 k-points, 867-point k-mesh for the density of states, spin-polarised): 1.7 min on 16 vCPUs (Intel Xeon)."]}}